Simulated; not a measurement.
{"formula": "Hf2RhIr", "space_group": "Pmmn", "property": "plasma frequency and Fermi velocity", "method": {"name": "r²SCAN", "program": "The DFT code and BoltzTraP2 26.3.1", "known_error": "In our tests on 28 metals, its plasma frequencies missed the measured ones by 13% in the median and were mostly too high, most of all in the magnets Fe and FeSn, at 1.7 and 2.6 times the measured."}, "notes": ["BoltzTraP2 interpolated the bands from 4785 irreducible k-points. The sums over the Fermi surface are at 300 K, without spin–orbit coupling. The plasma frequency is Drude's, unscreened. All electrons are taken to have one mean free path λ, which isn't calculated. Correlations that make electrons heavier are left out."], "caution": "The crystal's structure or ground state is in some doubt; see the notes after the results.", "structure": {"origin_choice": 2, "cell": {"a": 4.632, "b": 6.162, "c": 4.856}, "sites": [["Hf", "4e", 0.25, 0.5017, 0.235], ["Rh", "2a", 0.25, 0.25, 0.6992], ["Ir", "2b", 0.25, 0.75, 0.726]], "relaxed_in": "r²SCAN", "starting_structure": "a calculated one from the Open Quantum Materials Database"}, "values": {"plasma_frequency_eV": 4.69, "rms_fermi_velocity_1e5_m_per_s": 4.69, "resistivity_times_mean_free_path_1e-16_ohm_m2": 11.1, "lowest_plasma_frequency_eV": 3.9, "highest_plasma_frequency_eV": 5.09, "resistivity_times_mean_free_path_along_best_axis_1e-16_ohm_m2": 9.72, "resistivity_times_mean_free_path_along_worst_axis_1e-16_ohm_m2": 14.4}, "ground_state": {"method": "r²SCAN", "program": "dft", "energy_above_hull_meV_per_atom": 75, "magnetic_order": "none"}, "notes_on_the_results": {"notes": ["The plasma frequency is 5.09 eV along a, 4.98 along c and 3.90 along b, with a root mean square of 4.69. On their own k-mesh, these sums have 0.66 states per eV and atom at the Fermi level.", "The resistivity times λ is 9.72 × 10⁻¹⁶ Ω m² along a, 10.1 along c and 14.4 along b, with a harmonic mean of 11.1.", "The remaining notes are on the crystal's structure and ground state.", "The crystal lies 75 meV per atom above another structure of this formula, one from OQMD in space group Cmcm."]}, "run_times": {"this_property": ["r²SCAN single point with band energies (8 atoms, 336 k-points, bands at 108 k-points): 48 s on 4 vCPUs (Intel Xeon).", "r²SCAN single point with band energies, 12 runs (8 atoms, 336 k-points): from 17 s (bands at 260 k-points) to 39 s (bands at 1,197 k-points) on 16 vCPUs (Intel Xeon), summing to 6.1 min.", "BoltzTraP2, band interpolation and Boltzmann transport, 4 runs (8 atoms, 7 bands): from 4 s (108 irreducible k-points) to 15 s (1,680 irreducible k-points) on 4 vCPUs (AMD EPYC), summing to 28 s.", "BoltzTraP2, band interpolation and Boltzmann transport (8 atoms, 7 bands, 4,785 irreducible k-points): 70 s on 32 vCPUs (AMD EPYC).", "Together these used 2.3 vCPU-hours."]}}